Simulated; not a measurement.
{"formula": "Sr2AgAu7", "space_group": "P-4m2", "property": "orbital make-up of the electronic states", "method": {"name": "r²SCAN, with Löwdin's projections of the states", "program": "our DFT code", "known_error": "In our tests on 61 crystals, our DFT code and VASP agreed within 0.05 eV on a centre and 1 point on a share nine times in ten, but another choice of orbitals often changes a share by 10 to 60% of itself, and typically moves a centre by 0.1 eV, or by 0.3 for an early metal's d and 0.7 for a metal's p."}, "notes": ["Our DFT code projects the states on free atoms' orbitals, made orthogonal by Löwdin's method, and our own script averages over energy, so counts and shares are approximate.", "A shell's centre is the mean energy of the middle 80% of its filled states, over all its element's atoms, and its marks are the means around their 10% and 90% points. Its count includes its share of the bonds, so a formally empty shell has one too.", "Energies are from the Fermi level, and states are counted down to −12 eV. A shell may have gaps between its marks, so its centre is a mean and needn't be a level. Weight in a distant band can pull a mark far out, and the centre too.", "Densities of states are of both spins, and are converged to about 5%, except beside narrow peaks and in dips. Those at the Fermi level are averaged over about 0.1 eV, so beside a steep edge they take in its tail.", "The empty d shell of Sr is projected on for the shares, and not for the counts.", "The d shell of Sr is wide enough to take in part of the neighbours' states, so its weight at the Fermi level can be too high.", "These states are calculated without spin–orbit coupling, which would split Au 5d."], "caution": "Some of these results are doubtful; see the notes after them.", "values": {"filled_shells": {"Ag 4d": {"electrons_per_atom": 9.9, "centre_eV": -4.66, "lower_mark_eV": -6.0, "upper_mark_eV": -3.2}, "Au 5d": {"electrons_per_atom": 9.8, "centre_eV": -4.48, "lower_mark_eV": -6.0, "upper_mark_eV": -2.8}}, "states_at_the_fermi_level_per_eV_per_atom": 0.39, "mean_states_per_eV_per_atom_in_ranges_from_the_fermi_level": {"−1.5 to 0 eV": 0.23, "−0.3 to 0 eV": 0.25, "0 to 0.3 eV": 0.49, "0 to 1.5 eV": 0.42}, "shares_at_the_fermi_level_percent": {"Sr 4d": 26, "Au 5d": 17, "Ag 4d": 2, "the rest": 56}, "states_at_the_fermi_level_per_eV_per_atom_of_its_element": {"Sr 4d": 0.5, "Ag 4d": 0.067, "Au 5d": 0.095}}, "structure": {"cell": {"a": 4.217, "c": 12.7}, "sites": [["Sr", "2g", 0, 0.5, 0.2546], ["Ag", "1a", 0, 0, 0], ["Au", "1b", 0.5, 0.5, 0], ["Au", "1c", 0.5, 0.5, 0.5], ["Au", "1d", 0, 0, 0.5], ["Au", "2g", 0, 0.5, 0.6455], ["Au", "2g", 0, 0.5, 0.8549]], "relaxed_in": "r²SCAN", "starting_structure": "a calculated one from the Alexandria database"}, "ground_state": {"method": "r²SCAN", "program": "our DFT code", "energy_above_hull_meV_per_atom": 51, "magnetic_order": "none"}, "notes_on_the_results": {"notes": ["Within 1.5 eV of the Fermi level the density of states, per eV and atom and averaged over about 0.1 eV, is highest (0.51) at +0.15 eV. Within 1.5 eV of the Fermi level it is lowest (0.16) at −0.35 eV.", "The rest of the states lies in shells that aren't named, such as most elements' outer s, or in no orbital, as between the atoms. At the Fermi level it is so large that the named shells are a poor description. Most metals' empty p shells aren't projected on, so their neighbours' counts and shares take in part of that weight."]}, "run_times": {"this_property": ["Our DFT code, r²SCAN single point with density of states, 2 runs (10 atoms, 243 k-points, 1,536-point k-mesh for the density of states): 46 to 48 s each on 16 vCPUs (AMD EPYC).", "Of these, the runs added for the analysis of the shells (methods run: r²SCAN) used 13 vCPU-minutes.", "Of these, the runs added for the analysis of the Fermi level (methods run: r²SCAN) used 12 vCPU-minutes.", "A calculation may also rest on runs that weren't added for it."]}}